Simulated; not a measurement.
{"formula": "Mg5AgIn6", "space_group": "Immm", "property": "optical response and colour of a metal", "method": {"name": "r²SCAN", "program": "dft", "known_error": "In our tests on 21 metals, its reflectance near 633 nm missed the measured one by 4 percentage points in the median, but by 19 to 28 in copper, TiN and AuAl₂, and in an earlier test by 38 in VN."}, "notes": ["The spectrum is that of independent particles, without local fields or spin–orbit coupling. The free electrons' damping isn't calculated, but taken as 0.1 eV. The transitions between bands are smeared by 0.1 eV, and their lifetimes, which would smooth peaks and dips, are left out.", "A reflectance is a flat surface's at normal incidence, and the colour is that of its mirror reflection in daylight. They and ε are means over polarisations. The film is free-standing and has that mean ε, and the sunlight is AM1.5G. The sphere is far smaller than the wavelength, and a value for a range is a mean over photon energy.", "The lowest plasmon is taken as the first energy at which ε₁ rises through zero with an ε₂ under 2, or under 5 if that zero is sharp. The strongest peak of energy loss can lie far higher. Over 8 eV ε₁ often grazes zero, so the plasmon can be many eV wide, and another zero could have counted. Its energy hasn't been tested against measurement."], "structure": {"cell": {"a": 4.497, "b": 8.801, "c": 13.484}, "sites": [["Mg", "2a", 0, 0, 0], ["Mg", "4i", 0, 0, 0.3439], ["Mg", "4j", 0.5, 0, 0.1693], ["Ag", "2d", 0.5, 0, 0.5], ["In", "4h", 0, 0.2545, 0.5], ["In", "8l", 0, 0.2492, 0.1659]], "relaxed_in": "r²SCAN", "starting_structure": "a calculated one from the Alexandria database"}, "values": {"unscreened_plasma_energy_of_free_electrons_eV": 8.37, "least_unscreened_plasma_energy_over_polarisations_eV": 8.05, "polarisation_of_plasmon_and_onset": "none, as they are those of the mean ε", "lowest_plasmon_eV": 11.45, "interband_onset_eV": null, "reflectance_percent": {"450 nm": 84, "550 nm": 83, "633 nm": 79, "650 nm": 78}, "permittivity_at_633_nm": {"ε1": -23, "ε2": 26}, "interband_ε2": {"0.5 eV": 63, "0.75 eV": 20, "1 eV": 17, "1.25 eV": 33, "1.5 eV": 29, "2 eV": 25, "3 eV": 6.5, "5 eV": 1.4}, "plasmonic_quality_−ε1/ε2_at_633_nm": 0.87, "colour_CIELAB": {"L*": 93, "a*": -2, "b*": -1, "C*": 2}, "sunlight_absorbed_by_an_opaque_piece_percent": 17, "daylight_through_a_10_nm_film_percent": 13, "width_of_hyperbolic_range_eV": 0.0, "absorption_of_a_small_sphere_in_water_um2_per_um3": {"400 to 700 nm": 5.6, "700 to 1350 nm": 2.9}, "mean_interband_ε2_from_800_to_2500_nm": 27}, "ground_state": {"method": "r²SCAN", "program": "dft", "energy_above_hull_meV_per_atom": 20, "magnetic_order": "none"}, "notes_on_the_results": {"notes": ["The free electrons' plasma energy is 8.37 eV (8.8 along a, 8.0 along b and 8.3 along c). With the transitions between bands, the lowest plasmon lies at 11.45 eV, where the mean ε₁ rises through zero and ε₂, with the free electrons' part, is 0.24.", "Up to 8 eV, the mean ε₂ of the transitions between bands has a local peak of 33 at 1.3 eV. It is already over 1 at 0.3 eV, the lowest energy that is looked at, so no onset is given. A clear window, in which it stays under 1 just above the plasmon, is looked for only where the plasmon lies under 5 eV.", "At 633 nm, by axis, ε is −37 + 19i along a, 6.1 + 41i along b and −38 + 19i along c. Depending on the polarisation, it reflects 87% along a, 63% along b and 87% along c, a contrast of 24 points.", "Between 0.5 and 5 eV, a small sphere of it in water absorbs with its most prominent peak at 1.56 eV, where its cross-section for each volume is 8.5 μm² per μm³ and ε is −4.1 + 7.7i for the polarisation that absorbs most. By 5 eV that cross-section has risen further, to 140. The sphere's plasmon needs ε₁ near −3.5 and a small ε₂.", "From 1.61 eV to 2.02 eV, ε₁ is negative for one polarisation and positive for another. But to count as hyperbolic it has to be larger in size than ε₂ in both, and no such range is 0.05 eV wide. Within that stretch it comes nearest at 1.72 eV, where ε is −45 + 29i along a, 9.5 + 17i along b and −46 + 31i along c."]}, "run_times": {"this_property": ["r²SCAN single point with independent-particle optics (12 atoms, 288 k-points, 144-point k-mesh for the optics, 153 bands, k·p interpolation between the k-points): 2.5 min on 4 vCPUs (AMD EPYC)."]}}